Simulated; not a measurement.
{"material": "amorphous C₅₅Si₂₇N₁₁H₇ at 2.098 g/cm³", "family": "covalent amorphous films", "design": {"base": "C", "second": "Si", "second_percent": 27, "third": "N", "third_percent": 11, "fourth": "H", "fourth_percent": 7, "packing": 74}, "nominal_atomic_percent": {"C": 55.0, "H": 7.0, "N": 11.0, "Si": 27.0}, "method": "One cell of this glass, which learned potentials quenched from the melt and DFT then relaxed. One cell's values scatter about the glass's. Springs hindered gas molecules from forming while it was hot, and where there is Si they also hinder any O from bonding to C or H. The density is an input. So fast a quench leaves far more dangling bonds than a real film has, and the composition may really crystallise or unmix. VASP then calculated the cells in r²SCAN+rVV10 at one k-point, without spin. A learned potential proposes how the ions follow a strain or a field, and directions in which it slides are pinned. That can leave one cell's modulus a fifth too high. The moduli are Voigt's averages, an upper bound. Neighbours are counted within 0.4 Å of the sum of their covalent radii but not across four-membered rings, and their means are over the atoms other than hydrogen. The mean bond length averages each kind of bond's median, and leaves out bonds to hydrogen. The formation energy is from the elements' crystals and molecules, with no correction. The electrons' responses are plain r²SCAN's. The spectrum is of independent electrons on a finer mesh, with the empty bands raised by HSE06's shift. The index is at 633 nm, from ε∞ in a finite field, with that spectrum's dispersion.", "check_against_measurements": {"summary": "Against measurements on deposited films, at their measured densities, this method's mean error, and its root-mean-square error in a change, were: Young's modulus 15% high and 31% (9 cases, and 4 with no value); index 31% high and 76% (10 cases, and 7 with no value); dielectric constant κ 4% low and 23% (13 cases, and 1 with no value). Over amorphous materials of all sorts, they were 1% high and 2% for 50 bond lengths, and 1% high and 13% for 53 coordination numbers. The index did no better than predicting no change. No formation energy or thermal conductivity was compared.", "properties": {"Young's modulus": {"bar": "missed, with an error in a change of 31%, against a bar of 22% and 143% for predicting no change", "least_change_taken_as_resolved": "37%"}, "dielectric constant κ": {"bar": "missed, with an error in a change of 23%, against a bar of 15% and 40% for predicting no change", "least_change_taken_as_resolved": "27%"}, "mean bond length": {"bar": "missed, with an error in a change of 2.7% among films, against a bar of 2% and 22% for predicting no change", "least_change_taken_as_resolved": "4%"}, "mean coordination number": {"bar": "missed, with an error in a change of 13% (15% among films), against a bar of 10% and 69% for predicting no change", "least_change_taken_as_resolved": "17%"}}, "failed": {"refractive index": "an error in a change of 76%, against a bar of 3.5% and 18% for predicting no change"}}, "atoms_in_the_cell": {"C": 59, "H": 7, "N": 13, "Si": 29}, "density_g_per_cm3": 2.098, "youngs_modulus_gpa": 141.559, "mean_coordination": 3.297, "mean_bond_length_angstrom": 1.73, "formation_energy_ev_per_atom": 0.246, "pressure_gpa": -1.593, "bulk_modulus_gpa": 89.22, "shear_modulus_gpa": 57.285, "failures": [], "structure_from_the_learned_potential": {"cubic_cell_side_angstrom": 11.066, "positions_angstrom": {"C": [[4.716, 10.995, 7.025], [2.846, 2.05, 4.291], [0.822, 8.908, 8.78], [4.292, 7.051, 1.065], [4.034, 2.503, 6.301], [4.416, 5.391, 6.78], [0.792, 1.692, 8.419], [6.525, 8.659, 5.066], [7.113, 2.068, 7.234], [0.178, 3.455, 5.17], [0.217, 9.304, 10.068], [8.787, 8.004, 4.316], [0.328, 8.872, 1.546], [3.458, 5.228, 10.686], [1.067, 4.714, 10.783], [4.13, 0.183, 5.737], [6.764, 0.785, 2.921], [7.508, 8.455, 4.009], [6.938, 9.044, 6.313], [9.694, 4.566, 0.163], [9.892, 4.711, 7.054], [10.178, 8.579, 2.187], [3.549, 1.435, 5.501], [3.993, 3.013, 8.989], [4.177, 3.569, 5.454], [1.862, 7.984, 8.781], [7.006, 1.849, 3.468], [10.777, 4.495, 10.339], [3.963, 10.186, 4.704], [4.185, 1.882, 10.006], [1.558, 2.607, 8.711], [7.564, 3.026, 4.111], [3.356, 9.778, 2.394], [5.004, 4.77, 5.71], [4.334, 10.213, 3.248], [4.56, 0.71, 9.447], [3.158, 6.446, 0.364], [6.24, 3.665, 8.789], [10.736, 1.311, 1.316], [10.578, 3.996, 6.169], [3.18, 4.666, 3.582], [0.729, 8.734, 0.162], [2.326, 4.467, 10.131], [5.915, 5.425, 0.164], [5.564, 6.437, 1.069], [6.057, 2.736, 7.781], [5.056, 3.942, 9.444], [4.833, 4.869, 10.464], [3.365, 3.459, 4.272], [8.117, 1.422, 6.95], [10.019, 8.171, 3.562], [2.557, 3.44, 9.189], [9.061, 7.268, 5.624], [8.395, 6.316, 1.669], [4.569, 2.316, 7.673], [1.976, 5.34, 3.08], [4.614, 0.872, 8.019], [7.128, 8.705, 2.612], [10.99, 0.599, 8.311]], "H": [[7.502, 5.935, 7.493], [7.213, 4.068, 9.038], [2.874, 10.026, 4.71], [8.254, 2.664, 4.879], [8.198, 3.534, 3.365], [2.948, 1.503, 3.351], [4.017, 2.072, 11.056]], "N": [[8.346, 8.43, 10.809], [6.257, 5.72, 3.653], [8.359, 8.129, 8.405], [8.684, 10.822, 9.347], [6.097, 9.509, 9.108], [3.659, 5.884, 7.55], [10.498, 0.74, 0.317], [9.676, 9.968, 6.865], [5.567, 10.0, 0.751], [4.0, 7.314, 4.111], [4.384, 8.291, 6.857], [1.132, 9.652, 5.947], [3.597, 9.132, 10.543]], "Si": [[8.37, 5.668, 6.323], [6.067, 10.268, 2.371], [1.63, 9.314, 2.791], [0.558, 10.534, 4.545], [10.323, 10.874, 9.937], [7.932, 5.395, 0.074], [0.266, 10.001, 7.383], [10.713, 6.938, 4.841], [6.796, 6.766, 2.404], [8.557, 8.209, 1.399], [10.026, 5.368, 1.816], [10.206, 5.354, 8.761], [1.087, 1.803, 5.024], [1.334, 5.737, 1.266], [2.938, 7.524, 7.392], [4.953, 10.163, 10.214], [5.562, 9.414, 7.471], [9.208, 0.303, 7.748], [2.329, 7.967, 10.512], [0.236, 4.875, 3.824], [6.827, 4.623, 4.887], [7.78, 9.358, 9.49], [4.669, 8.512, 5.141], [2.295, 7.261, 3.689], [8.635, 8.615, 6.805], [4.602, 5.751, 4.065], [1.445, 7.904, 5.736], [8.72, 7.033, 9.654], [4.212, 8.925, 1.052]]}}, "structure_relaxed_by_dft": {"cubic_cell_side_angstrom": 11.066, "positions_angstrom": {"C": [[4.69, 10.897, 7.085], [2.573, 2.024, 4.608], [0.737, 8.819, 8.758], [4.251, 6.978, 1.071], [4.093, 2.403, 6.367], [4.434, 5.24, 6.744], [0.941, 1.799, 7.636], [6.445, 8.597, 5.115], [7.223, 2.054, 7.23], [0.117, 3.738, 5.306], [0.295, 9.329, 10.019], [8.74, 8.187, 4.369], [0.293, 8.88, 1.539], [3.481, 5.173, 10.649], [1.129, 4.707, 10.754], [4.061, 0.105, 5.787], [6.652, 0.784, 2.925], [7.456, 8.505, 4.038], [6.855, 9.009, 6.347], [9.731, 4.673, 0.025], [10.096, 5.238, 7.185], [10.155, 8.715, 2.214], [3.482, 1.346, 5.615], [4.041, 2.921, 9.003], [4.225, 3.439, 5.503], [1.473, 7.451, 8.811], [6.97, 1.841, 3.462], [10.843, 4.765, 10.237], [3.864, 10.09, 4.754], [4.162, 1.81, 10.028], [1.662, 2.642, 8.357], [7.601, 3.003, 4.069], [3.285, 9.726, 2.394], [5.105, 4.632, 5.704], [4.247, 10.137, 3.283], [4.559, 0.637, 9.489], [3.168, 6.368, 0.343], [6.303, 3.601, 8.814], [0.05, 1.512, 1.135], [10.678, 4.438, 6.313], [3.12, 4.569, 3.699], [0.683, 8.673, 0.152], [2.348, 4.414, 10.095], [5.955, 5.494, 0.073], [5.562, 6.427, 1.043], [6.144, 2.657, 7.81], [5.107, 3.907, 9.424], [4.88, 4.871, 10.398], [3.24, 3.393, 4.44], [8.306, 1.595, 6.823], [10.053, 8.572, 3.711], [2.564, 3.383, 9.041], [9.041, 7.37, 5.633], [8.42, 6.368, 1.635], [4.665, 2.228, 7.714], [1.952, 5.313, 3.12], [4.672, 0.785, 8.059], [7.074, 8.71, 2.62], [0.094, 0.625, 8.131]], "H": [[7.409, 6.02, 7.485], [7.275, 4.017, 9.059], [2.779, 9.932, 4.772], [8.311, 2.61, 4.818], [8.221, 3.487, 3.29], [2.394, 1.509, 3.659], [3.932, 2.0, 0.006]], "N": [[8.447, 8.57, 10.826], [6.277, 5.684, 3.652], [8.4, 8.264, 8.401], [8.854, 10.925, 9.278], [6.135, 9.492, 9.162], [3.59, 5.686, 7.453], [10.792, 0.906, 0.176], [9.683, 10.032, 6.741], [5.454, 9.946, 0.776], [4.013, 7.207, 4.145], [4.276, 8.169, 6.979], [1.095, 9.479, 5.905], [3.544, 8.985, 10.457]], "Si": [[8.402, 5.786, 6.397], [5.963, 10.236, 2.399], [1.591, 9.225, 2.801], [0.204, 10.14, 4.517], [10.536, 11.013, 9.817], [7.976, 5.576, 11.022], [0.293, 9.919, 7.347], [10.638, 7.015, 4.819], [6.79, 6.767, 2.394], [8.563, 8.277, 1.434], [10.012, 5.348, 1.772], [10.843, 6.069, 8.811], [0.816, 1.986, 5.598], [1.349, 5.668, 1.306], [2.824, 7.3, 7.454], [4.912, 10.074, 10.229], [5.497, 9.307, 7.554], [9.335, 0.406, 7.638], [2.208, 7.847, 10.485], [0.154, 4.94, 3.812], [6.916, 4.601, 4.897], [7.857, 9.497, 9.494], [4.594, 8.421, 5.213], [2.309, 7.182, 3.702], [8.619, 8.711, 6.79], [4.615, 5.634, 4.099], [1.434, 7.75, 5.741], [8.924, 7.257, 9.657], [4.112, 8.852, 1.043]]}}, "run_times": ["melt and quenches on learned NEPs in LAMMPS, and an anneal on PET-MAD-S 1.6, 6 runs (103 to 108 atoms): 4,508 to 4,723 s each on 4 vCPUs (AMD EPYC, Intel Xeon).", "r²SCAN+rVV10 relaxation in VASP, 3 runs (103 to 108 atoms): 809 to 973 s each on 16 vCPUs (AMD EPYC, Intel Xeon).", "a step, with no result, 2 runs: 62 to 3,737 s each on 16 vCPUs (AMD EPYC).", "r²SCAN+rVV10 elastic constants in VASP, 3 runs (103 to 108 atoms): 803 to 1,396 s each on 16 vCPUs (AMD EPYC).", "HSE06 levels in VASP, 2 runs (103 to 108 atoms): 58 to 652 s each on 16 vCPUs (AMD EPYC, Intel Xeon).", "r²SCAN optical spectrum in VASP, 2 runs (103 to 108 atoms): 443 to 572 s each on 16 vCPUs (AMD EPYC, Intel Xeon)."]}